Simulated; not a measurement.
{"formula": "AgAu7Zn2", "space_group": "I4/mmm", "property": "Mössbauer parameters", "of": {"nucleus": "197Au"}, "method": {"name": "r²SCAN", "program": "dft", "known_error": "Those of linear gold(I) were 11 to 38% too small, and those of square-planar gold(III) up to 1.9 mm/s off, most of all where the measured one is near zero."}, "notes": ["Spin–orbit coupling is left out, which can move the gradients at and beside Au. In our tests it moved some heavy elements' by next to nothing, and Bi's in Bi₂Se₃ by over half."], "values": {"sites": {"Au1": {"isomer_shift_mm_per_s": null, "quadrupole_splitting_mm_per_s": -0.29, "Vzz_1e21_V_per_m2": -2.72, "asymmetry": 0, "Vzz_axis": "along c"}, "Au2": {"isomer_shift_mm_per_s": null, "quadrupole_splitting_mm_per_s": 2.07, "Vzz_1e21_V_per_m2": 19.5, "asymmetry": 0, "Vzz_axis": "along c"}, "Au3": {"isomer_shift_mm_per_s": null, "quadrupole_splitting_mm_per_s": 1.11, "Vzz_1e21_V_per_m2": 10.1, "asymmetry": 0.47, "Vzz_axis": "along c"}}}, "structure": {"cell": {"a": 3.962, "c": 23.056}, "sites": [["Ag", "2a", 0, 0, 0], ["Au", "2b", 0, 0, 0.5], ["Au", "4d", 0, 0.5, 0.25], ["Au", "8g", 0, 0.5, 0.0964], ["Zn", "4e", 0, 0, 0.3274]], "relaxed_in": "r²SCAN", "starting_structure": "a calculated one from the Alexandria database"}, "ground_state": {"method": "r²SCAN", "program": "dft", "energy_above_hull_meV_per_atom": 41, "magnetic_order": "none"}, "notes_on_the_results": {"notes": ["The parameters are for atoms at rest. Velocities are for the γ ray of 77.3 keV. The splitting has the sign of eQVzz, for the ground level's tabulated quadrupole moment Q of +547 mb (Stone, IAEA, INDC(NDS)-0833, 2021). A site's number counts its element's sites in the structure's order.", "At Au1 the isomer shift comes out as +0.47 mm/s.", "At Au2 the isomer shift comes out as +2.22 mm/s.", "At Au3 the isomer shift comes out as +1.26 mm/s.", "By Löwdin's projections in the DFT code, Au1's d orbitals hold 9.81 electrons, and dxy + dx²−y² − (dxz + dyz)/2 − dz² is +0.01, with z along the axis of Vzz; Au2's d orbitals hold 9.76 electrons, and dxy + dx²−y² − (dxz + dyz)/2 − dz² is −0.04, with z along the axis of Vzz; Au3's d orbitals hold 9.77 electrons, and dxy + dx²−y² − (dxz + dyz)/2 − dz² is −0.03, with z along the axis of Vzz. These counts move charge from anions to cations, so they compare only between sites with like neighbours, and to about 0.03 electron. A positive imbalance makes Vzz more positive, but uneven p orbitals, which aren't counted, often outweigh it.", "The isomer shift is against a source in Pt, from the density at the nucleus by a straight line that is fitted to the measured shifts of 12 sites. It misses those by nearly a fifth of their range, so the shift isn't given as a value."]}, "run_times": {"this_property": ["r²SCAN single point with electric field gradients (10 atoms, 2,304 k-points): 74 s on 4 vCPUs (Intel Xeon).", "r²SCAN single point with electric field gradients on a coarser k-mesh as a check (10 atoms, 1,024 k-points): 97 s on 4 vCPUs (Intel Xeon).", "r²SCAN single point (10 atoms, 675 k-points): 29 s on 4 vCPUs (AMD EPYC).", "Together these used 13 vCPU-minutes."]}}